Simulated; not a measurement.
{"what": "Modifying a surface, as before an etch: H replaced by I, on Si₀.₅Ge₀.₅(100)-(2×1), with one H on each dimer atom", "coverage": "1 exchange in the cell, which is 0.8 per nm², or 1/8 for each (1×1) cell of the unreconstructed face", "series": "The coverage changes, through 1, 2, 4, 6 and 8 in the cell.", "method": "Plane-wave PAW DFT in our DFT code, with a smooth cutoff centred on 570 eV, a Γ-centred 3×3 mesh, a dipole correction, and Gaussian smearing of 0.02 eV, extrapolated to zero. Slabs and gases were relaxed in r²SCAN+rVV10. RPBE, rev-vdW-DF2 and HSE06 are single points on the r²SCAN+rVV10 structures and lattice, and of those only rev-vdW-DF2 has dispersion. The cell keeps the untreated lattice, so a modified layer can be strained. Energies have no zero-point, thermal or spin–orbit terms, and none is a barrier. Each slab's energy had a search for lower electronic states, spin-polarised ones included (a lighter one in HSE06). Each gas is the lowest of a few shapes, in each functional's own lowest spin, which needn't be the measured ground state.", "starting_surface": "Ge₂₈H₂₄Si₂₈, over 122.5 Å². The slab was cut from the bulk crystal, with 7 atomic layers and an H-capped back. The lowest 2 layers and their H are held. The alloy is one random arrangement, with each layer half Ge and every dimer Si–Ge, whereas Ge gathers at a real face.", "search": "Basin hopping with short anneals, on the learned potentials PET-MAD-XS and PET-MAD-S (1.6), which have no spin, tried 5,380 structures, with the added atoms on the surface, in its bonds and beneath it. The lowest structures with other added elements were also tried here, first on a learned potential. The surface's own atoms could move, but none was added or lost beyond the exchange, which fixes only the net composition. A structure didn't count if a molecule had come off (but for a hydride that hydrogen bonds hold), if two like added atoms had bonded, if one lay among the held atoms, or if it stood over 6 Å above the starting top. Nor did a plain overlayer beneath which Si and Ge had changed places, though in r²SCAN+rVV10 two such exchanges together lowered the bare face's mean reaction energies with H, F, Cl and Br by 1 to 14% (0.06 to 0.77 eV a cell). DFT calculated 3 of them and relaxed 3, with PET-MAD-S choosing the optimiser's steps. The lowest in this cell needn't be the real surface's form, nor one that it can reach.", "known_errors": "This kind's check against measurements passed for structures, and missed for energies and levels. In r²SCAN+rVV10, 25 bond lengths of adatoms on metals, Si and Ge were off by a mean 1.3% (0.03 Å), and the commonest site was right in all 30 layers, though for I on Ni(100) the lowest structure was a rebuilt one, and not the measured overlayer. It overbound H, O, Cl and I on metals by a mean 12% of the bond to the free atom (0.41 eV in 14 cases, against a mark of 8%), and by 28% in the four with a halogen. On those 14, rev-vdW-DF2 erred by 12% and RPBE by 5%. They take the lowest calculated coverage, which can be below the measured one. In r²SCAN+rVV10, eight changes of a work function, ionisation energy or electron affinity were off by a mean 38% (0.51 eV, against a mark of 25%), and 11 of 12 measured signs were right. The largest error was 87% (2.6 eV), for O on diamond, where the search found a rebuilt layer that the real surface needn't have. No binding energy was checked on a semiconductor. Against nine measured enthalpies of reactions among main-group gases, the bare electronic energies were off by a mean 2% (0.16 eV) in r²SCAN+rVV10, 8% in RPBE, 5% in rev-vdW-DF2 and 2% in HSE06. Against four of tungsten's fluorides, which also lack spin–orbit coupling, r²SCAN+rVV10 overbound by a mean 7% (0.9 eV). Removal energies haven't been checked against measurements, and aren't etch rates. They can jump by several eV between coverages, with how well the hole heals. Of about 1,600 whose remaining atoms another calculation also reached, a fifth were over 10% lower with the rest in its lowest known form. RPBE's removal energies can be far below the others'. In one test each on Si, TiN and HfO₂, relaxing the slabs in RPBE at its own volume raised them by 1, 5 and 19% (up to 0.65 eV), which closed under a fifth of that difference. A second search, twice as hard and from another seed, ended over 0.05 eV a cell above or below the first in 3 of 78 plain overlayers, and in 33 of 76 rebuilt layers. Those 33 differed by a median 3% of the mean reaction energy (0.04 eV), and four by over 10%. On the same structures and one k-point, VASP differed from our DFT code by a mean 0.7% in both 173 reaction energies (0.01 eV) and 100 removal energies (0.03 eV).", "lowest_structure_in_r²SCAN+rVV10": "The added atoms lie on the surface, and break none of its back bonds.", "reaction_energies_eV (negative is downhill)": [{"reaction": "H(surface) + HI(g) → I(surface) + H₂(g)", "mean_from_the_starting_surface": {"r²SCAN+rVV10": -1.01, "RPBE": -0.77, "rev-vdW-DF2": -1.03, "HSE06": -0.79}, "methods_on_its_sign": "they agree"}, {"reaction": "H(surface) + 1/2 I₂(g) → I(surface) + 1/2 H₂(g)", "mean_from_the_starting_surface": {"r²SCAN+rVV10": -1.06, "RPBE": -0.81, "rev-vdW-DF2": -1.04, "HSE06": -0.87}, "methods_on_its_sign": "they agree"}], "taking_off_an_atom": {"about": "The energy to take one atom of the surface into the gas, alone or with ligands from within 5 Å. PET-MAD-S ranked up to 12 unlike atoms that have enough within that reach, mostly with only their own and the nearest others, and DFT relaxed what the easiest of those left behind. That had no further search, so each value is an upper bound on its reaction's energy in this cell. A lone atom was taken from a modified site. Bonds and moves are net changes, since a like atom can drop into the hole. Only these products were tried.", "from_this_surface": [{"leaves_as": "GeI(g)", "its_unpaired_electrons_in_r²SCAN+rVV10": 1, "energy_eV": {"r²SCAN+rVV10": 5.36, "RPBE": 4.02, "rev-vdW-DF2": 4.77, "HSE06": 5.1}, "methods_on_the_sign": "they agree", "bonds_cut": {"Ge–Ge": 2, "Ge–Si": 1}, "its_ligands": "It had 1 of its 1 ligand already.", "atoms_tried": 3, "largest_move_of_the_rest_Å": 1.17, "with_the_rest_in_its_lowest_known_form": {"about": "Another calculation reached a lower structure of the remaining atoms, from another starting surface on the same held atoms. Getting there from this one may take several hops, which weren't calculated.", "energy_eV": {"r²SCAN+rVV10": 5.17, "RPBE": 3.81, "rev-vdW-DF2": 4.54, "HSE06": 4.9}}}], "from_the_starting_surface": [{"leaves_as": "SiH(g)", "its_unpaired_electrons_in_r²SCAN+rVV10": 1, "energy_eV": {"r²SCAN+rVV10": 6.18, "RPBE": 5.19, "rev-vdW-DF2": 5.57, "HSE06": 5.98}, "methods_on_the_sign": "they agree", "bonds_cut": {"Ge–Si": 2, "Si–Si": 1, "Si–H": 1, "Ge–H": 1}, "net_bonds_gained_by_the_rest": {"Si–H": 1}, "its_ligands": "It had 1 of its 1 ligand, but by the net change it left 1 of those behind, and took 1 from other atoms.", "atoms_tried": 10, "largest_move_of_the_rest_Å": 1.93}, {"leaves_as": "GeH(g)", "its_unpaired_electrons_in_r²SCAN+rVV10": 1, "energy_eV": {"r²SCAN+rVV10": 5.93, "RPBE": 4.78, "rev-vdW-DF2": 5.34, "HSE06": 5.79}, "methods_on_the_sign": "they agree", "bonds_cut": {"Ge–Ge": 2, "Ge–Si": 1}, "its_ligands": "It had 1 of its 1 ligand already.", "atoms_tried": 10, "largest_move_of_the_rest_Å": 1.14, "with_the_rest_in_its_lowest_known_form": {"about": "Another calculation reached a lower structure of the remaining atoms, from another starting surface on the same held atoms. Getting there from this one may take several hops, which weren't calculated.", "energy_eV": {"r²SCAN+rVV10": 5.74, "RPBE": 4.57, "rev-vdW-DF2": 5.11, "HSE06": 5.59}}}]}, "the_modified_layer": {"about": "All in r²SCAN+rVV10, as means over each group. For the surface's own atoms, two numbers are the values before and after the modification. Bonds are judged by distance. A back bond joins two of the starting surface's atoms, other than H and terminal groups, and counts as broken once it's 25% longer or another atom has gone into it. ICOHP (more negative for a stronger covalent bond, and not a bond energy) and the bond order ICOBI come from our DFT code's own, still provisional projection, and compare only between bonds of the same elements. Bader's charges are left out where their basins are in doubt. Löwdin's depend on the projection, and show only trends.", "added_atoms": [{"atoms": "1 I, bonded to 1 Ge", "height_over_those_Å": 2.39, "Bader_charge_e": -0.37, "Löwdin_charge_e": -0.14, "I–Ge": {"length_Å": 2.557, "ICOHP_eV": -4.86, "ICOBI": 0.91}}], "lowest_and_highest_added_atom_over_the_starting_top_Å": [0.87, 0.87], "mean_distance_to_the_nearest_like_added_atom_Å": {"I": 11.07}, "the_surface's_atoms": [{"atoms": "1 Ge, bonded to 1 I of the added atoms", "rise_Å": -0.07, "Bader_charge_e": [0.24, 0.17], "change_of_Löwdin_charge_e": 0.04, "back_bonds_an_atom": {"before": 3.0, "kept": 3.0}, "kept_back_bonds": {"to": "Ge, Si", "length_Å": [2.446, 2.45], "ICOHP_eV": [-5.11, -5.06], "ICOBI": [0.908, 0.874]}}], "broken_back_bonds_in_the_cell": 0}, "levels_eV": {"about": "The edges are the highest filled and lowest empty levels on the mesh, from the vacuum over the top face. The whole slab's are often states of its untreated back, so the upper half's take only levels with a third or more of their weight above about the starting slab's middle, and can jump by 1 eV or more as a level crosses that share. They are a thin slab's, which may be surface states, and aren't the bulk's ionisation energy or electron affinity.", "edges": {"r²SCAN+rVV10": {"before": {"whole_slab": [-5.04, -3.58], "upper_half": [-5.04, -3.58]}, "after": {"whole_slab": [-5.33, -3.88], "upper_half": [-5.33, -3.88]}}, "HSE06": {"before": {"whole_slab": [-5.24, -3.4], "upper_half": [-5.24, -3.4]}, "after": {"whole_slab": [-5.55, -3.72], "upper_half": [-5.55, -3.72]}}}, "rise_of_the_vacuum_level_over_the_held_atoms'_potential": {"r²SCAN+rVV10": 0.3, "RPBE": 0.28, "rev-vdW-DF2": 0.28, "HSE06": 0.31}}, "other_structures": {"others_that_r²SCAN+rVV10_relaxed_to_within_0.01_to_0.2_eV_a_cell": 1, "some_with_other_sites_or_bonds (which needn't be the next lowest)": [{"r²SCAN+rVV10_energy_above_this_one_eV_a_cell": 0.04, "added_atoms": "1 I bonded to 1 Si. Broken bonds of the surface's own: 0."}, {"r²SCAN+rVV10_energy_above_this_one_eV_a_cell": 0.76, "added_atoms": "1 I bonded to 1 Ge and 1 Si. Broken bonds of the surface's own: 1."}]}, "structure": {"about": "Relaxed in r²SCAN+rVV10, in Cartesian Å, and without its 53 deepest atoms.", "cell": [[11.067, 0.0, 0.0], [0.0, 11.067, 0.0], [0.0, 0.0, 30.0]], "added": ["I 8.46 2.73 13.47"], "others": ["H 2.83 2.53 12.58", "H 2.67 8.53 12.57", "H 8.37 8.15 12.55", "H 10.87 5.64 12.53", "H 5.74 5.46 12.52", "H 5.36 0.04 12.50", "H 0.17 11.00 12.47", "Ge 3.26 2.18 11.15", "Si 10.53 6.05 11.14", "Ge 8.80 7.78 11.13", "Ge 2.26 8.88 11.12", "Si 4.99 0.46 11.12", "Si 6.05 5.09 11.11", "Ge 7.77 3.33 11.09", "Si 0.51 10.59 11.08", "Ge 4.22 4.08 9.95", "Ge 1.28 6.99 9.93", "Si 9.78 9.61 9.92", "Ge 6.81 1.41 9.91", "Si 6.99 6.85 9.85", "Si 4.08 9.78 9.84", "Ge 9.65 4.25 9.83", "Si 1.46 1.29 9.83", "Si 5.54 8.31 8.64", "Ge 8.35 11.05 8.63", "Ge 2.73 5.49 8.61"]}, "run_times": ["r²SCAN+rVV10 relaxation of the starting surface in our DFT code, with other functionals' single points (80 atoms): 508 s on 16 vCPUs (AMD EPYC).", "r²SCAN+rVV10 relaxations of a gas in our DFT code, with other functionals' single points, 6 runs (2 atoms): 29 to 682 s each on 8 vCPUs (AMD EPYC).", "relaxations with the treatment undone, on the learned potential PET-MAD-S (1.6): 88 s on 16 vCPUs (AMD EPYC).", "r²SCAN+rVV10 relaxations of the surfaces that products leave behind, in our DFT code, with other functionals' single points, 3 runs (78 atoms): 1,415 to 5,459 s each on 16 vCPUs (AMD EPYC, Intel Xeon 6975P-C).", "HSE06 single points in our DFT code, from r²SCAN+rVV10's states (80 atoms): 94 s on one H200.", "HSE06 single points in our DFT code, from r²SCAN+rVV10's states (78 atoms): 52 s on one H100.", "basin hopping on the learned potentials PET-MAD-XS and PET-MAD-S (1.6), 2 runs (80 atoms): 695 to 915 s each on 16 vCPUs (AMD EPYC, Intel Xeon).", "r²SCAN+rVV10 relaxations of a coverage's candidates in our DFT code, with other functionals' single points (80 atoms): 2,241 s on 16 vCPUs (Intel Xeon 6975P-C).", "relaxations with a learned potential, and not DFT (80 atoms): 1 s on one shared H100.", "HSE06 single points in our DFT code, from r²SCAN+rVV10's states (80 atoms): 1,726 s on 32 vCPUs (Intel Xeon).", "a look for atoms to remove, on the learned potential PET-MAD-S (1.6): 27 s on 16 vCPUs (AMD EPYC)."]}